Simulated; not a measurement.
{"formula": "Ca3YPd4", "space_group": "P4/mmm", "property": "Bader charges", "method": {"name": "r²SCAN, with Bader's analysis of the density", "program": "our DFT code", "known_error": "In our tests on over 100 crystals, our DFT code's and VASP's mean charges of an element differed by 0.01 e in the median, and by about 0.3 e at most, in perchlorates, where our DFT code's match a calculation with all the electrons."}, "notes": ["Sites are numbered by element in the order of the structure's list, and are given only where an element's atoms differ by 0.05 e or more.", "A Bader charge is not an oxidation state: in a salt it's usually smaller, and in an alloy it also counts how the atoms share the space.", "Our own script averages the atoms' charges, and gives any maximum of the density on a bond between two like atoms of a non-metal or metalloid to those atoms.", "Electrons between the atoms, as in an electride, count as an atom's unless the density has a maximum there."], "values": {"mean_charges_e": {"Ca": 1.34, "Y": 1.66, "Pd": -1.42}, "charges_of_unlike_sites_e": {"Pd1": -1.38, "Pd2": -1.45}, "mean_basin_volumes_Å3": {"Ca": 13.7, "Y": 15.1, "Pd": 29.2}}, "structure": {"cell": {"a": 3.504, "c": 14.085}, "sites": [["Ca", "1a", 0, 0, 0], ["Ca", "2g", 0, 0, 0.2484], ["Y", "1b", 0, 0, 0.5], ["Pd", "2h", 0.5, 0.5, 0.1248], ["Pd", "2h", 0.5, 0.5, 0.3848]], "relaxed_in": "r²SCAN", "starting_structure": "a calculated one from the Alexandria database"}, "ground_state": {"method": "r²SCAN", "program": "our DFT code", "energy_above_hull_meV_per_atom": 2, "magnetic_order": "none"}, "run_times": {"this_property": ["Our DFT code, r²SCAN single point with Bader charges (8 atoms, 512 k-points): 25 s on 4 vCPUs (AMD EPYC)."]}}